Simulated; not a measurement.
{"formula": "MgRu5Si4", "space_group": "P4/mmm", "property": "optical response and colour of a metal", "method": {"name": "r²SCAN", "program": "dft", "known_error": "In our tests on 21 metals, its reflectance near 633 nm missed the measured one by 4 percentage points in the median, but by 19 to 28 in copper, TiN and AuAl₂, and in an earlier test by 38 in VN."}, "notes": ["The spectrum is that of independent particles, without local fields or spin–orbit coupling. The free electrons' damping isn't calculated, but taken as 0.1 eV. The transitions between bands are smeared by 0.1 eV, and their lifetimes, which would smooth peaks and dips, are left out.", "A reflectance is a flat surface's at normal incidence, and the colour is that of its mirror reflection in daylight. They and ε are means over polarisations. The film is free-standing and has that mean ε, and the sunlight is AM1.5G. The sphere is far smaller than the wavelength, and a value for a range is a mean over photon energy. The dip is the lowest clear local minimum from 390 to 750 nm, and its place is only rough.", "The lowest plasmon is taken as the first energy at which ε₁ rises through zero with an ε₂ under 2, or under 5 if that zero is sharp. The strongest peak of energy loss can lie far higher. Over 8 eV ε₁ often grazes zero, so the plasmon can be many eV wide, and another zero could have counted. Its energy hasn't been tested against measurement."], "values": {"unscreened_plasma_energy_of_free_electrons_eV": 5.44, "least_unscreened_plasma_energy_over_polarisations_eV": 3.28, "polarisation_of_plasmon_and_onset": "across c", "lowest_plasmon_eV": 23.59, "interband_onset_eV": null, "reflectance_percent": {"450 nm": 40, "550 nm": 37, "633 nm": 37, "650 nm": 39}, "permittivity_at_633_nm": {"ε1": 2.7, "ε2": 9.3}, "dip_in_reflectance": {"wavelength_nm": 590, "reflectance_percent": 36}, "interband_ε2": {"0.5 eV": 42, "0.75 eV": 27, "1 eV": 20, "1.25 eV": 9.3, "1.5 eV": 8.6, "2 eV": 9.0, "3 eV": 14, "5 eV": 6.6}, "colour_CIELAB": {"L*": 68, "a*": -1, "b*": -3, "C*": 3}, "sunlight_absorbed_by_an_opaque_piece_percent": 44, "daylight_through_a_10_nm_film_percent": 39, "width_of_hyperbolic_range_eV": 0.0, "absorption_of_a_small_sphere_in_water_um2_per_um3": {"400 to 700 nm": 13, "700 to 1350 nm": 10}, "mean_interband_ε2_from_800_to_2500_nm": 19}, "structure": {"cell": {"a": 2.929, "c": 14.978}, "sites": [["Mg", "1a", 0, 0, 0], ["Ru", "1d", 0.5, 0.5, 0.5], ["Ru", "2h", 0.5, 0.5, 0.119], ["Ru", "2h", 0.5, 0.5, 0.3085], ["Si", "2g", 0, 0, 0.2021], ["Si", "2g", 0, 0, 0.4012]], "relaxed_in": "r²SCAN", "starting_structure": "a calculated one from the Alexandria database"}, "ground_state": {"method": "r²SCAN", "program": "dft", "energy_above_hull_meV_per_atom": 37, "magnetic_order": "none"}, "notes_on_the_results": {"notes": ["The free electrons' plasma energy is 5.44 eV (6.2 across c and 3.3 along c). The plasmon is given for light polarised across c, where the crystal conducts best. That polarisation's ε₁ first rises through zero at 1.67 eV, but with an ε₂ of 6.0 that is too damped to count as a plasmon. The lowest zero that is sharp, or has little loss, is the plasmon at 23.59 eV.", "Up to 8 eV, the mean ε₂ of the transitions between bands has local peaks of 12 at 1.7 eV and 15 at 3.2 eV. For light polarised across c, the ε₂ of the transitions between bands is already over 1 at 0.3 eV, the lowest energy that is looked at, so no onset is given. A clear window, in which it stays under 1 just above the plasmon, is looked for only where the plasmon lies under 5 eV.", "At 633 nm, by axis, ε is 4.3 + 8.3i across c and −0.44 + 11i along c. Depending on the polarisation, it reflects 33% across c and 45% along c, a contrast of 12 points.", "Between 0.5 and 5 eV, a small sphere of it in water absorbs with its most prominent peak at 4.92 eV, where its cross-section for each volume is 56 μm² per μm³ and ε is 0.51 + 5.5i. The sphere's plasmon needs ε₁ near −3.5 and a small ε₂.", "From 4.23 eV to 4.86 eV, ε₁ is negative for one polarisation and positive for another, and that is the widest of several such stretches. But to count as hyperbolic it has to be larger in size than ε₂ in both, and no such range is 0.05 eV wide. Within that stretch it comes nearest at 4.43 eV, where ε is 0.97 + 9.8i across c and −1.0 + 10i along c."]}, "run_times": {"this_property": ["r²SCAN single point with independent-particle optics (10 atoms, 484 k-points, 242-point k-mesh for the optics, 120 bands, k·p interpolation between the k-points): 2.0 min on 4 vCPUs (AMD EPYC)."]}}